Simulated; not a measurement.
{"film": "amorphous In–Ga–Zn oxide (In:Ga:Zn = 1:3:2)", "defect": "an oxygen vacancy", "method": "Plane-wave PAW DFT in VASP 6.6.1, with the potentials In_d, Ga_d_GW, Zn, O and H, at 450 eV, in a periodic amorphous cell of about 72 metal atoms, made self-consistent at the one k-point (¼, ¼, ¼). Each run begins with a rough one in PBEsol, which in a charged cell gives a BRMIX warning, as it starts from neutral atoms. Every run is a single point at a structure that r²SCAN relaxed in our DFT code, in a cell that a learned potential had quenched. A defect's structure is a minimum from a search about one site. It needn't be the lowest there, nor its charge the stable one. The cell has one defect for about 100 O, and a uniform background cancels any charge. Its O are matched to the perfect film's by the least movement, which also names any vacant site, and a distance from the defect is from the nearest of that site and its H. r²SCAN and LAK are meta-GGAs, and HSE06 is a screened hybrid. A shift is a core electron's binding energy, as XPS sees it, less its element's mean in the perfect cell. An initial-state shift has no hole, and is that of the depth of r²SCAN's 1s level, for the metals too. A shift with the hole comes from the cost in total energy of taking an electron from one atom's O 1s, In 3d, Ga 2p or Zn 2p shell and out of the cell, while the valence electrons relax, without spin, and the atoms and the other core electrons are held. That cost less the 1s level's depth is set against its mean over eight O, or two atoms of that metal, drawn at random from the perfect cell, and the difference is added to the initial-state shift. A defect's cell is aligned with the perfect one on the levels of the half of the atoms that lie furthest from the defect. The atoms described are any hydroxyl's O, the nearest metal to any H on metal and, where electrons are trapped, the nearby metal or pair of metals whose spheres gain most s electrons in r²SCAN. Beside an H, those must also match the metals that hold the electrons in our DFT code. If that leaves no O or no metal, the most changed one is added, which is that within 4 Å whose 1s level the defect moves most, up or down. In, Ga and Zn count as bonded to O within 2.65, 2.35 and 2.5 Å, and to H within 2.45, 2.2 and 2.25, and H to O within 1.3.", "film's_making": "The film is modelled by 8 cubic, periodic and stoichiometric cells of 168 atoms, with no surface and no hydrogen of their own. A learned potential cooled each from a melt, at 10 K/ps from 1,900 to 700 K, at no pressure. r²SCAN relaxed the cells to zero pressure, though a cube keeps a shear stress of about 1 GPa, and aged them: it put a vacancy (neutral, and +2) or a proton at each O, or a hydride beside each metal atom, relaxed, undid that and relaxed again, and kept any form that was over 0.04 eV lower with no O–O or metal–metal bond. A wider search can still find lower ones. A sputtered or ALD film isn't made so, and its structure may differ.", "known_errors": "An initial-state shift can have the wrong sign beside a defect: in our first 450 or so defects, r²SCAN's hole added 0.4 to 1.0 eV at a hydroxyl, and took 0.3 to 1.0 eV from a metal with trapped electrons, 0.2 ± 0.1 from a hydride's metal and 0.1 ± 0.2 from an O beside a vacancy. Beside a charged defect that was alone, with no free carriers, the shifts would be roughly 0.2 eV higher for each positive charge and lower for each negative one, which can be 100% of them, and that isn't added. The few drawn atoms leave the zero of the shifts with a hole unsure by about 0.04 eV, or 8% of a shift of 0.5 eV. In five defects' cells, a cutoff of 600 eV or four k-points moved r²SCAN's shifts by at most 0.01 eV, or 2% of their mean size. Between gases, such shifts were within about 5% of those of PySCF with all electrons, though each metal had only two or three gases. No larger cell was tried, and no second code has repeated a film.", "lab_check": "Against hydroxyls' measured O 1s shifts in eight crystalline hydroxides and oxyhydroxides, r²SCAN's were 14% (0.16 eV) off on average, mostly too small, which passes our bar of 25%. LAK's and HSE06's were 12% off. In amorphous InGaZnO₄, ZnGa₂O₄ and ZnAl₂O₄, seven separations of O 1s from a metal's line, less the same in that metal's own oxide, were 92% (0.23 eV) off in r²SCAN, which misses that bar, though the sources themselves scatter by 0.1 to 0.3 eV. The shifts of metal–metal bonds in GaSe and InSe had the right sign and were 33% too small, but are too few for a test. No shift at a vacancy or a hydride was checked.", "series": "XPS shifts: oxygen vacancies in amorphous In–Ga–Zn oxide (In:Ga:Zn = 1:3:2)", "cell": {"name": "cell 4, site 126", "atoms_with_no_defect": "In12 Ga36 Zn24 O96", "side_Å": 12.92, "film's_density_g/cm³": 5.48}, "charge": "0", "metals_about_the_vacant_site_in_the_perfect_film": "InGaZn2", "atoms_within_4_Å_of_the_defect_or_described_below,_by_their_numbers_in_this_cell,_xyz_in_Å": "the vacant site: 0.00 0.00 0.00; Ga 37: -0.47 -0.38 -1.24; Zn 67: 1.18 -0.42 0.73; In 10: 0.24 2.48 0.12; O 133: -0.12 1.59 1.99; O 149: -2.14 -1.20 -0.91; Zn 64: -1.51 -0.96 2.07; O 138: 0.49 -1.49 2.34; O 98: 0.21 -2.04 -2.00; O 127: -1.12 0.55 -2.73; O 90: 1.96 2.07 -1.01; O 139: 2.56 -1.62 -0.03; O 93: -1.51 2.55 -0.78; O 163: 2.62 0.96 1.59; Zn 51: -1.29 -3.06 -0.58; O 162: -2.88 0.40 1.71; Ga 12: 2.03 -2.12 -1.75; Ga 23: -3.45 -0.50 0.15; O 76: -1.81 -2.76 1.32; Ga 39: 1.45 1.62 2.91; Zn 55: -2.01 2.02 2.55; Ga 43: 3.33 2.11 0.20; Zn 63: 0.03 -3.47 1.92", "about_this_form": ["The perfect film here is a lower form of the cell, to which the search for this defect led, though the drawn atoms are the first form's."], "atoms": [{"line": "O 1s of atom 76", "is": "the most changed O within 4 Å", "neighbours_(and_how_many_O_each_metal_has)": "Ga at 1.96 Å (5 O), Zn at 1.97 Å (4 O), Zn at 1.98 Å (5 O), Zn at 2.06 Å (4 O)", "from_the_defect_Å": 3.55, "in_the_perfect_film": "Zn at 2.00 Å (5 O), Ga at 2.00 Å (5 O), Zn at 2.01 Å (4 O), Zn at 2.04 Å (5 O)", "moved_from_there_Å": 0.38, "initial-state_shift_in_r²SCAN_eV": -0.37, "of_which_the_change_from_the_perfect_film_eV": 0.37, "shift_with_the_hole_eV": {"r²SCAN": -0.57, "LAK": -0.61, "HSE06": -0.63}}, {"line": "Ga 2p of atom 37", "is": "a metal with a share of the trapped electrons", "neighbours": "O at 1.87, 1.89 and 1.95 Å; nearest metal Zn at 2.57 Å", "from_the_defect_Å": 1.38, "in_the_perfect_film": "O at 1.81, 1.82, 1.84 and 1.84 Å; nearest metal Zn at 3.03 Å", "moved_from_there_Å": 0.49, "s_electrons_gained_in_r²SCAN": 0.11, "initial-state_shift_in_r²SCAN_eV": -0.12, "of_which_the_change_from_the_perfect_film_eV": 0.14, "shift_with_the_hole_eV": {"r²SCAN": -0.63, "LAK": -0.65, "HSE06": -0.66}}], "other_atoms_within_4_Å": {"columns": "the atom (and its neighbours), its distance from the defect in Å, its initial-state shift in r²SCAN, and the change in that from the perfect film, in eV", "rows": ["Zn 67 (3 O, was 4 O) 1.45 0.91 0.51", "In 10 (4 O, was 5 O) 2.50 0.01 0.32", "O 133 (InGaZn, was InGaZn2) 2.54 0.04 0.08", "O 149 (Ga2Zn) 2.62 -0.31 -0.18", "Zn 64 (4 O, was 5 O) 2.74 0.60 0.41", "O 138 (GaZn3) 2.82 0.33 -0.01", "O 98 (Ga2Zn2, was Ga2Zn) 2.86 0.19 -0.02", "O 127 (InGa2) 3.00 -0.20 -0.18", "O 90 (InGaZn) 3.02 -0.08 0.12", "O 139 (Ga2Zn) 3.03 0.24 -0.33", "O 93 (In2Zn) 3.06 -0.80 0.18", "O 163 (Ga2Zn2) 3.21 0.52 -0.24", "Zn 51 (5 O) 3.37 0.06 0.22", "O 162 (GaZn3) 3.38 0.33 0.14", "Ga 12 (4 O) 3.42 0.10 -0.09", "Ga 23 (4 O) 3.49 -0.11 -0.07", "Ga 39 (4 O) 3.63 0.02 -0.04", "Zn 55 (4 O) 3.83 -0.09 0.13", "Ga 43 (4 O) 3.95 0.17 0.01", "Zn 63 (4 O) 3.96 0.18 0.04"]}, "initial-state_shifts_in_r²SCAN_of_the_cell's_95_O": {"mean_change_from_the_perfect_film_of_the_11_within_4_Å_eV": -0.01, "greatest_eV": {"here": 1.09, "at_the_same_sites_in_the_perfect_film": 1.07}, "number_over_+0.8_eV": {"here": 3, "at_the_same_sites_in_the_perfect_film": 4}}, "mean_seconds_for_one_hole_on_16_vCPUs,_with_the_last_two_starting_from_r²SCAN's_orbitals": {"the start in PBEsol": 236, "r²SCAN": 391, "LAK": 466, "HSE06": 2446}, "run_times": ["r²SCAN ground state, with core levels and field gradients, in VASP, 2 runs (167 to 168 atoms): 833 to 869 s each on 16 vCPUs (AMD EPYC).", "single points with a core hole in r²SCAN, then LAK, then HSE06, in VASP, 2 runs (167 atoms): 2,218 to 4,866 s each on 16 vCPUs (AMD EPYC).", "LAK ground state, with core levels and field gradients, in VASP (167 atoms): 751 s on 16 vCPUs (Intel Xeon).", "HSE06 ground state, with core levels and field gradients, in VASP (167 atoms): 3,807 s on 16 vCPUs (AMD EPYC)."]}